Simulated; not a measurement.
{"material": "amorphous Ti₀.₇Ca₀.₃O₁.₇ on Si₃Ge", "family": "amorphous insulators on silicon, germanium and other cubic channels", "design": {"channel": "Si3Ge", "host": "Ti", "guest": "Ca", "share": 0.3, "nitrogen": 0}, "what": "one periodic stack of amorphous Ti₀.₇Ca₀.₃O₁.₇ and Si₃Ge(001), with two interfaces", "formula": "Ca13Ti31Ge24O91Si64", "method": "A stack is periodic, with two abrupt interfaces on Si₃Ge(001), and has no native oxide, interlayer, hydrogen or fixed charge. The insulator has just enough extra anions to take the electrons of the faces' cut bonds. The channel is an unstrained, ordered cell of eight atoms, and not a random alloy. The insulator was melted and quenched between the faces by the learned potential PET-MAD, with every mass set to 25 u, under restraints that keep the channel whole, its back bonds free of anions, the anions apart and the film unpolarised. Then r²SCAN relaxed it for up to about eight steps at one k-point, with the channel's inner planes held, and lined up the two sides by the potentials at their atoms. The insulator's edges are medians over 6 cells of the glass alone, which PET-MAD quenched and r²SCAN relaxed. They are from PBE0 with 1/ε∞ of exact exchange, in one snapshot of PET-MAD's zero-point and 300 K vibrations. The channel's edges are HSE06's at r²SCAN's lattice, with the valence edge raised as spin–orbit coupling raises r²SCAN's. The code is our DFT code, but for the channel's lattice and spin–orbit shift and the glass's ε∞, which are VASP's.", "check_against_measurements": {"summary": "This method failed its check, against internal photoemission from one group on 12 channels and photoemission from seven groups on silicon. Between channels, a change in the insulator's conduction edge over the channel's valence edge was 0.68 eV off (root mean square), where 0.5 was allowed and predicting no change gives 0.70. A change of insulator was 0.69 eV off for electrons, against 0.64, and 0.87 for holes, against 0.92. Without silica, both were about twice as far off as predicting no change. Against internal photoemission, the conduction edges of insulators other than silica lay 0.5 eV too low on silicon, on average, and 0.5 eV too high on germanium. Barriers for holes were 0.7 eV too high on average, and Al₂O₃'s and HfO₂'s on silicon 0.9 to 2.3 eV too high. Nine of the alloy channels weren't compared, SiGe among them. The channel's gap, which the barrier for electrons subtracts, is unchecked, as are the density, the permittivity and the bonds.", "properties": {}}, "caveats": ["The potential feels no long-range field, and it sets where the ions near the interface end up, and so the interface's dipole. Melting eight pairs again in r²SCAN moved their mean barriers by up to 0.7 eV, and the standard errors leave that out.", "A stack has a gap if r²SCAN gives it over 0.3 eV at its one k-point. The others are averaged in, and the mean is unsound if they are the majority.", "By our own rule, a cell is partly crystallised if its cations' strongest Bragg peak is over half a perfect crystal's. Glassy ones have 0.15 to 0.4 of it, and some lie between.", "The hybrid's gaps of these glasses can miss those of real films by about 2 eV either way. Silica's is 9.9 eV against a measured 8.9 (Afanas'ev and Stesmans, 2000)."], "against_photoemission": "This very pair wasn't compared. In the check's TiO₂ on Si, the barrier for holes is 1.13 eV above one group's measured value. This design may miss by another amount.", "this_stack": {"electron_barrier_ev": 0.699, "hole_barrier_ev": 3.489, "r2scan_gap_at_one_k_point_ev": 0.714}, "mean_of_all_stacks": {"electron_barrier_ev": 1.0, "hole_barrier_ev": 3.19, "percent_with_a_gap": 80.0}, "partly_crystallised": false, "strongest_bragg_peak_of_the_cations": 0.298, "mean_atom_of_the_channel_faces": {"bonds_to_insulator_anions": 2.0, "bonds_to_insulator_cations": 0.062, "bonds_along_the_face": 0.0, "share_with_under_four_bonds": 0.0}, "largest_force_left_ev_angstrom": 0.197, "quench_ps": 14.1, "structure_from_learned_potential": {"lattice_angstrom": [[10.99, 0.0, 0.0], [0.0, 10.99, 0.0], [0.0, 0.0, 31.178]], "sites_fractional": [["Si", 0.0318, 0.0298, 0.4366], ["Si", 0.2394, 0.237, 0.4481], ["Si", 0.9575, 0.4756, 0.4383], ["Si", 0.2698, 0.7699, 0.4462], ["Si", 0.4718, 0.9793, 0.444], ["Si", 0.772, 0.2501, 0.4395], ["Si", 0.5159, 0.5219, 0.4439], ["Si", 0.7226, 0.7204, 0.4377], ["Ge", 0.1232, 0.3737, 0.4019], ["Si", 0.3731, 0.1272, 0.4001], ["Ge", 0.1282, 0.8693, 0.3985], ["Si", 0.3773, 0.6313, 0.3997], ["Ge", 0.6182, 0.366, 0.4013], ["Si", 0.8849, 0.1272, 0.3934], ["Ge", 0.6137, 0.8712, 0.3986], ["Si", 0.8648, 0.6194, 0.3935], ["Si", 0.0052, 0.2544, 0.3516], ["Ge", 0.2512, 0.0014, 0.3531], ["Si", 0.9975, 0.7477, 0.3535], ["Ge", 0.2501, 0.5023, 0.3555], ["Si", 0.4965, 0.2466, 0.3543], ["Ge", 0.7488, 0.9974, 0.3539], ["Si", 0.4963, 0.7481, 0.352], ["Ge", 0.7407, 0.4915, 0.3516], ["Si", 0.1236, 0.1264, 0.3084], ["Si", 0.3764, 0.3736, 0.3084], ["Si", 0.1236, 0.6264, 0.3084], ["Si", 0.3764, 0.8736, 0.3084], ["Si", 0.6236, 0.1264, 0.3084], ["Si", 0.8764, 0.3736, 0.3084], ["Si", 0.6236, 0.6264, 0.3084], ["Si", 0.8764, 0.8736, 0.3084], ["Si", 0.9986, 0.0014, 0.2653], ["Si", 0.2514, 0.2486, 0.2653], ["Si", 0.9986, 0.5014, 0.2653], ["Si", 0.2514, 0.7486, 0.2653], ["Si", 0.4986, 0.0014, 0.2653], ["Si", 0.7514, 0.2486, 0.2653], ["Si", 0.4986, 0.5014, 0.2653], ["Si", 0.7514, 0.7486, 0.2653], ["Ge", 0.1236, 0.3736, 0.2213], ["Si", 0.3764, 0.1264, 0.2213], ["Ge", 0.1236, 0.8736, 0.2213], ["Si", 0.3764, 0.6264, 0.2213], ["Ge", 0.6236, 0.3736, 0.2213], ["Si", 0.8764, 0.1264, 0.2213], ["Ge", 0.6236, 0.8736, 0.2213], ["Si", 0.8764, 0.6264, 0.2213], ["Si", 0.9986, 0.2486, 0.1762], ["Ge", 0.2514, 0.0014, 0.1762], ["Si", 0.9986, 0.7486, 0.1762], ["Ge", 0.2514, 0.5014, 0.1762], ["Si", 0.4986, 0.2486, 0.1762], ["Ge", 0.7514, 0.0014, 0.1762], ["Si", 0.4986, 0.7486, 0.1762], ["Ge", 0.7514, 0.5014, 0.1762], ["Si", 0.1236, 0.1264, 0.1322], ["Si", 0.3764, 0.3736, 0.1322], ["Si", 0.1236, 0.6264, 0.1322], ["Si", 0.3764, 0.8736, 0.1322], ["Si", 0.6236, 0.1264, 0.1322], ["Si", 0.8764, 0.3736, 0.1322], ["Si", 0.6236, 0.6264, 0.1322], ["Si", 0.8764, 0.8736, 0.1322], ["Si", 0.9991, 0.0001, 0.0891], ["Si", 0.2518, 0.25, 0.0912], ["Si", 0.9953, 0.5031, 0.0875], ["Si", 0.2531, 0.7517, 0.0877], ["Si", 0.4988, 0.9966, 0.0894], ["Si", 0.749, 0.2548, 0.0895], ["Si", 0.5005, 0.5017, 0.0883], ["Si", 0.7518, 0.7478, 0.0869], ["Ge", 0.1324, 0.378, 0.0479], ["Si", 0.3761, 0.127, 0.049], ["Ge", 0.1208, 0.8732, 0.0431], ["Si", 0.3867, 0.634, 0.0445], ["Ge", 0.628, 0.3792, 0.0433], ["Si", 0.8762, 0.1324, 0.0485], ["Ge", 0.6135, 0.8657, 0.0438], ["Si", 0.8747, 0.6258, 0.0396], ["Si", 0.0133, 0.2463, 0.0077], ["Ge", 0.2307, 0.0297, 0.0013], ["Si", 0.0187, 0.7323, 0.9977], ["Ge", 0.246, 0.5196, 0.0019], ["Si", 0.499, 0.2454, 0.0062], ["Ge", 0.7523, 0.9987, 0.0057], ["Si", 0.5142, 0.7328, 0.9931], ["Ge", 0.7308, 0.5185, 0.9894], ["O", 0.0716, 0.1457, 0.6825], ["Ti", 0.067, 0.4066, 0.5825], ["O", 0.7918, 0.9752, 0.5444], ["O", 0.8692, 0.8788, 0.9957], ["O", 0.3989, 0.2004, 0.6533], ["O", 0.4455, 0.8078, 0.9575], ["O", 0.5894, 0.0698, 0.8775], ["O", 0.9867, 0.0032, 0.9121], ["O", 0.1812, 0.9125, 0.6608], ["O", 0.3842, 0.5579, 0.5696], ["O", 0.7329, 0.0817, 0.7056], ["O", 0.8614, 0.368, 0.4558], ["Ti", 0.1159, 0.1073, 0.9185], ["O", 0.4941, 0.5078, 0.7341], ["Ti", 0.6454, 0.0673, 0.5303], ["O", 0.9435, 0.3356, 0.9745], ["O", 0.2043, 0.6026, 0.7522], ["Ti", 0.5997, 0.1298, 0.6738], ["O", 0.7889, 0.2379, 0.9023], ["Ti", 0.6016, 0.8905, 0.6146], ["Ti", 0.5094, 0.3382, 0.7587], ["O", 0.5393, 0.039, 0.4845], ["O", 0.8498, 0.6584, 0.8374], ["Ti", 0.099, 0.0327, 0.6361], ["O", 0.5554, 0.9603, 0.5657], ["Ti", 0.193, 0.9938, 0.8185], ["O", 0.9797, 0.9889, 0.4834], ["Ti", 0.712, 0.7598, 0.8528], ["Ti", 0.9477, 0.7853, 0.8147], ["Ti", 0.3989, 0.389, 0.9232], ["O", 0.1766, 0.1077, 0.7803], ["Ti", 0.8892, 0.8741, 0.512], ["Ti", 0.8489, 0.9505, 0.6113], ["O", 0.4969, 0.2489, 0.8129], ["O", 0.8868, 0.2655, 0.7344], ["Ca", 0.3738, 0.8368, 0.6767], ["O", 0.5031, 0.7508, 0.6246], ["O", 0.7873, 0.8737, 0.8196], ["O", 0.2158, 0.361, 0.6069], ["O", 0.2787, 0.2779, 0.4955], ["O", 0.771, 0.4684, 0.9364], ["Ti", 0.5499, 0.6341, 0.7664], ["O", 0.9878, 0.5538, 0.4808], ["O", 0.3431, 0.3541, 0.7595], ["O", 0.4469, 0.4752, 0.4867], ["O", 0.4778, 0.7773, 0.7474], ["O", 0.1864, 0.0904, 0.8664], ["O", 0.2152, 0.1066, 0.5972], ["Ca", 0.1429, 0.6327, 0.9118], ["O", 0.5285, 0.9719, 0.6614], ["O", 0.9482, 0.7621, 0.756], ["O", 0.2043, 0.7116, 0.4873], ["Ca", 0.094, 0.9051, 0.727], ["O", 0.9329, 0.9719, 0.6639], ["O", 0.6269, 0.6176, 0.4565], ["Ti", 0.2329, 0.6799, 0.8035], ["Ti", 0.65, 0.1677, 0.9222], ["O", 0.3669, 0.8795, 0.459], ["O", 0.9956, 0.7743, 0.5341], ["Ti", 0.8581, 0.6216, 0.7393], ["O", 0.7453, 0.1775, 0.4833], ["O", 0.3043, 0.3021, 0.8933], ["O", 0.6668, 0.4016, 0.7801], ["Ti", 0.4358, 0.5945, 0.6234], ["O", 0.125, 0.6277, 0.9894], ["Ti", 0.8118, 0.3316, 0.7828], ["O", 0.911, 0.4882, 0.7703], ["Ca", 0.0037, 0.3968, 0.6934], ["O", 0.5327, 0.2176, 0.7228], ["O", 0.5461, 0.7949, 0.8684], ["O", 0.4033, 0.3286, 0.9804], ["O", 0.3364, 0.6102, 0.6719], ["O", 0.9285, 0.0137, 0.7501], ["O", 0.778, 0.798, 0.9045], ["O", 0.4772, 0.5196, 0.8899], ["Ca", 0.8394, 0.5746, 0.6144], ["O", 0.7146, 0.4409, 0.5766], ["O", 0.3953, 0.615, 0.8032], ["O", 0.8705, 0.3663, 0.8381], ["Ti", 0.3465, 0.4342, 0.5319], ["Ti", 0.8791, 0.8899, 0.9366], ["Ca", 0.9062, 0.1127, 0.852], ["Ti", 0.5932, 0.1172, 0.82], ["O", 0.6516, 0.2582, 0.6437], ["O", 0.9598, 0.3997, 0.6253], ["O", 0.0337, 0.9229, 0.8281], ["O", 0.8903, 0.5824, 0.6871], ["O", 0.5357, 0.4731, 0.6336], ["O", 0.7456, 0.1752, 0.8081], ["Ti", 0.9912, 0.4986, 0.8321], ["Ti", 0.5983, 0.347, 0.5977], ["O", 0.7035, 0.6848, 0.7444], ["O", 0.7902, 0.7878, 0.4772], ["O", 0.2564, 0.0179, 0.9452], ["O", 0.5712, 0.9942, 0.7808], ["O", 0.295, 0.713, 0.866], ["Ti", 0.453, 0.6553, 0.859], ["Ti", 0.4164, 0.9215, 0.7726], ["O", 0.2045, 0.3976, 0.6968], ["O", 0.5559, 0.3009, 0.9123], ["O", 0.0279, 0.2403, 0.9023], ["O", 0.076, 0.6678, 0.8303], ["Ca", 0.8157, 0.3195, 0.5317], ["Ca", 0.2747, 0.1935, 0.7137], ["Ti", 0.9039, 0.1086, 0.7074], ["O", 0.9946, 0.4929, 0.8939], ["O", 0.2327, 0.8366, 0.7834], ["Ca", 0.6604, 0.4322, 0.8687], ["O", 0.4335, 0.3157, 0.5686], ["O", 0.0031, 0.7677, 0.9463], ["O", 0.7541, 0.022, 0.9479], ["Ca", 0.1031, 0.1172, 0.5342], ["O", 0.107, 0.1476, 0.9838], ["O", 0.5851, 0.152, 0.979], ["Ca", 0.4179, 0.9335, 0.9015], ["Ti", 0.3019, 0.5026, 0.7195], ["O", 0.614, 0.6219, 0.8247], ["O", 0.01, 0.2905, 0.5468], ["O", 0.1251, 0.4287, 0.8213], ["Ca", 0.2648, 0.2761, 0.8247], ["O", 0.1882, 0.4881, 0.5299], ["O", 0.135, 0.1269, 0.4559], ["O", 0.6476, 0.2068, 0.5584], ["O", 0.0009, 0.0046, 0.587], ["O", 0.718, 0.0336, 0.6245], ["Ca", 0.7363, 0.9091, 0.7476], ["Ti", 0.3218, 0.2358, 0.6062], ["Ti", 0.9106, 0.3625, 0.9176], ["O", 0.7615, 0.8061, 0.6129], ["O", 0.2826, 0.5073, 0.9465], ["Ti", 0.0834, 0.6243, 0.5205], ["O", 0.3662, 0.9807, 0.8267], ["O", 0.613, 0.6301, 0.9778], ["O", 0.3464, 0.9904, 0.7294], ["O", 0.0086, 0.5682, 0.5708]]}, "structure_after_r2scan": {"lattice_angstrom": [[10.99, 0.0, 0.0], [0.0, 10.99, 0.0], [0.0, 0.0, 31.178]], "sites_fractional": [["Si", 0.0346, 0.0297, 0.4351], ["Si", 0.2415, 0.2352, 0.4455], ["Si", 0.9579, 0.4745, 0.4383], ["Si", 0.2725, 0.7692, 0.4442], ["Si", 0.4729, 0.9777, 0.4415], ["Si", 0.7759, 0.2511, 0.4407], ["Si", 0.5181, 0.5227, 0.442], ["Si", 0.724, 0.7184, 0.4356], ["Ge", 0.1233, 0.3743, 0.4021], ["Si", 0.3753, 0.1266, 0.3989], ["Ge", 0.1276, 0.8674, 0.398], ["Si", 0.3787, 0.6302, 0.3988], ["Ge", 0.6196, 0.3633, 0.4022], ["Si", 0.8856, 0.1289, 0.3938], ["Ge", 0.6167, 0.871, 0.3977], ["Si", 0.8665, 0.617, 0.393], ["Si", 0.0056, 0.2547, 0.3514], ["Ge", 0.2511, 0.0011, 0.3525], ["Si", 0.9972, 0.7466, 0.3528], ["Ge", 0.2503, 0.5021, 0.3548], ["Si", 0.4977, 0.2469, 0.3535], ["Ge", 0.7505, 0.999, 0.3534], ["Si", 0.4972, 0.7484, 0.3513], ["Ge", 0.7406, 0.4901, 0.3514], ["Si", 0.1236, 0.1264, 0.3084], ["Si", 0.3764, 0.3736, 0.3084], ["Si", 0.1236, 0.6264, 0.3084], ["Si", 0.3764, 0.8736, 0.3084], ["Si", 0.6236, 0.1264, 0.3084], ["Si", 0.8764, 0.3736, 0.3084], ["Si", 0.6236, 0.6264, 0.3084], ["Si", 0.8764, 0.8736, 0.3084], ["Si", 0.9986, 0.0014, 0.2653], ["Si", 0.2514, 0.2486, 0.2653], ["Si", 0.9986, 0.5014, 0.2653], ["Si", 0.2514, 0.7486, 0.2653], ["Si", 0.4986, 0.0014, 0.2653], ["Si", 0.7514, 0.2486, 0.2653], ["Si", 0.4986, 0.5014, 0.2653], ["Si", 0.7514, 0.7486, 0.2653], ["Ge", 0.1236, 0.3736, 0.2213], ["Si", 0.3764, 0.1264, 0.2213], ["Ge", 0.1236, 0.8736, 0.2213], ["Si", 0.3764, 0.6264, 0.2213], ["Ge", 0.6236, 0.3736, 0.2213], ["Si", 0.8764, 0.1264, 0.2213], ["Ge", 0.6236, 0.8736, 0.2213], ["Si", 0.8764, 0.6264, 0.2213], ["Si", 0.9986, 0.2486, 0.1762], ["Ge", 0.2514, 0.0014, 0.1762], ["Si", 0.9986, 0.7486, 0.1762], ["Ge", 0.2514, 0.5014, 0.1762], ["Si", 0.4986, 0.2486, 0.1762], ["Ge", 0.7514, 0.0014, 0.1762], ["Si", 0.4986, 0.7486, 0.1762], ["Ge", 0.7514, 0.5014, 0.1762], ["Si", 0.1236, 0.1264, 0.1322], ["Si", 0.3764, 0.3736, 0.1322], ["Si", 0.1236, 0.6264, 0.1322], ["Si", 0.3764, 0.8736, 0.1322], ["Si", 0.6236, 0.1264, 0.1322], ["Si", 0.8764, 0.3736, 0.1322], ["Si", 0.6236, 0.6264, 0.1322], ["Si", 0.8764, 0.8736, 0.1322], ["Si", 0.0017, 0.9977, 0.0891], ["Si", 0.2517, 0.2499, 0.091], ["Si", 0.9948, 0.5041, 0.0876], ["Si", 0.2522, 0.7524, 0.0872], ["Si", 0.4988, 0.9966, 0.0891], ["Si", 0.7501, 0.2545, 0.0899], ["Si", 0.4989, 0.5014, 0.0886], ["Si", 0.751, 0.7505, 0.0869], ["Ge", 0.1312, 0.3782, 0.0477], ["Si", 0.3728, 0.124, 0.0483], ["Ge", 0.1219, 0.8735, 0.0406], ["Si", 0.3829, 0.6315, 0.0442], ["Ge", 0.6276, 0.3786, 0.044], ["Si", 0.8801, 0.1323, 0.0497], ["Ge", 0.6168, 0.8711, 0.0424], ["Si", 0.8747, 0.6295, 0.0399], ["Si", 0.0148, 0.2437, 0.0081], ["Ge", 0.2297, 0.0317, 0.9981], ["Si", 0.0148, 0.7345, 0.9957], ["Ge", 0.2398, 0.5201, 0.0012], ["Si", 0.4988, 0.2437, 0.0078], ["Ge", 0.7637, 0.0003, 0.006], ["Si", 0.5108, 0.7347, 0.9953], ["Ge", 0.7252, 0.5248, 0.9934], ["O", 0.0573, 0.1443, 0.6767], ["Ti", 0.0712, 0.3985, 0.5753], ["O", 0.7952, 0.9702, 0.5423], ["O", 0.8802, 0.8862, 0.9934], ["O", 0.3989, 0.1902, 0.6541], ["O", 0.439, 0.8066, 0.9593], ["O", 0.5922, 0.0639, 0.8799], ["O", 0.0035, 0.0104, 0.9123], ["O", 0.185, 0.9148, 0.6644], ["O", 0.3812, 0.5443, 0.5702], ["O", 0.7193, 0.0607, 0.7027], ["O", 0.8629, 0.3688, 0.4579], ["Ti", 0.1406, 0.1372, 0.914], ["O", 0.492, 0.4902, 0.7354], ["Ti", 0.646, 0.0593, 0.5277], ["O", 0.9335, 0.3342, 0.9784], ["O", 0.2004, 0.5829, 0.7498], ["Ti", 0.5856, 0.1218, 0.6719], ["O", 0.7768, 0.2575, 0.8974], ["Ti", 0.6017, 0.8785, 0.6113], ["Ti", 0.5126, 0.326, 0.7596], ["O", 0.5383, 0.0385, 0.4826], ["O", 0.8389, 0.6524, 0.8452], ["Ti", 0.0961, 0.0254, 0.6359], ["O", 0.5587, 0.9439, 0.5619], ["Ti", 0.1762, 0.9794, 0.8163], ["O", 0.9845, 0.9848, 0.4821], ["Ti", 0.7068, 0.7539, 0.8552], ["Ti", 0.9314, 0.7651, 0.8131], ["Ti", 0.3831, 0.3695, 0.9245], ["O", 0.1615, 0.0612, 0.7692], ["Ti", 0.8924, 0.8698, 0.5098], ["Ti", 0.8497, 0.936, 0.6085], ["O", 0.5046, 0.2461, 0.8167], ["O", 0.877, 0.2535, 0.7268], ["Ca", 0.3764, 0.8289, 0.6777], ["O", 0.5034, 0.7384, 0.6244], ["O", 0.77, 0.8462, 0.8125], ["O", 0.2034, 0.3519, 0.6093], ["O", 0.2882, 0.2774, 0.4923], ["O", 0.7675, 0.4712, 0.9413], ["Ti", 0.5545, 0.6199, 0.7663], ["O", 0.9925, 0.5578, 0.4796], ["O", 0.344, 0.3309, 0.7605], ["O", 0.4506, 0.4767, 0.4857], ["O", 0.4945, 0.7727, 0.7496], ["O", 0.1482, 0.1089, 0.8542], ["O", 0.2163, 0.1002, 0.597], ["Ca", 0.1286, 0.6217, 0.9098], ["O", 0.5236, 0.9636, 0.6566], ["O", 0.941, 0.7403, 0.7536], ["O", 0.209, 0.7116, 0.4863], ["Ca", 0.0806, 0.8878, 0.7273], ["O", 0.9327, 0.9544, 0.6621], ["O", 0.6282, 0.6177, 0.4554], ["Ti", 0.2236, 0.66, 0.8018], ["Ti", 0.6505, 0.1662, 0.9233], ["O", 0.3685, 0.8791, 0.4575], ["O", 0.9978, 0.7715, 0.5339], ["Ti", 0.8615, 0.599, 0.7342], ["O", 0.7491, 0.1738, 0.484], ["O", 0.2789, 0.259, 0.9025], ["O", 0.6736, 0.3839, 0.7814], ["Ti", 0.4342, 0.5828, 0.6232], ["O", 0.1194, 0.6258, 0.9861], ["Ti", 0.8225, 0.3121, 0.778], ["O", 0.9091, 0.478, 0.7716], ["Ca", 0.0084, 0.36, 0.679], ["O", 0.5377, 0.2064, 0.7237], ["O", 0.5341, 0.7735, 0.8699], ["O", 0.4054, 0.3315, 0.9816], ["O", 0.3364, 0.5952, 0.6723], ["O", 0.912, 0.9966, 0.7467], ["O", 0.7796, 0.8359, 0.8988], ["O", 0.4482, 0.4883, 0.8829], ["Ca", 0.8404, 0.5637, 0.6098], ["O", 0.7067, 0.4284, 0.5746], ["O", 0.3907, 0.6095, 0.8], ["O", 0.9299, 0.3136, 0.8243], ["Ti", 0.3479, 0.4253, 0.5281], ["Ti", 0.8946, 0.9052, 0.9338], ["Ca", 0.9209, 0.124, 0.8546], ["Ti", 0.6013, 0.1099, 0.8223], ["O", 0.6484, 0.2442, 0.6419], ["O", 0.9444, 0.3779, 0.6117], ["O", 0.0241, 0.8979, 0.8263], ["O", 0.8979, 0.553, 0.6823], ["O", 0.531, 0.4585, 0.6337], ["O", 0.751, 0.1621, 0.8078], ["Ti", 0.0081, 0.4698, 0.8294], ["Ti", 0.592, 0.3353, 0.5962], ["O", 0.7041, 0.655, 0.7393], ["O", 0.7922, 0.7854, 0.4755], ["O", 0.2597, 0.0233, 0.9415], ["O", 0.5646, 0.9846, 0.7871], ["O", 0.2817, 0.6915, 0.8635], ["Ti", 0.4395, 0.6373, 0.8567], ["Ti", 0.4121, 0.9078, 0.7764], ["O", 0.2055, 0.3765, 0.6971], ["O", 0.5404, 0.2907, 0.9125], ["O", 0.0207, 0.2467, 0.9078], ["O", 0.0619, 0.6477, 0.8252], ["Ca", 0.8238, 0.2979, 0.5376], ["Ca", 0.2718, 0.1731, 0.7146], ["Ti", 0.8872, 0.0882, 0.7036], ["O", 0.9795, 0.4797, 0.889], ["O", 0.2339, 0.8174, 0.7817], ["Ca", 0.6346, 0.409, 0.8623], ["O", 0.4248, 0.3049, 0.5684], ["O", 0.9985, 0.765, 0.9436], ["O", 0.7659, 0.0411, 0.9489], ["Ca", 0.1113, 0.1017, 0.5324], ["O", 0.1124, 0.1539, 0.9818], ["O", 0.5809, 0.1516, 0.9784], ["Ca", 0.4231, 0.9253, 0.9031], ["Ti", 0.3015, 0.4846, 0.719], ["O", 0.6067, 0.6049, 0.8234], ["O", 0.0265, 0.2819, 0.538], ["O", 0.1605, 0.435, 0.8265], ["Ca", 0.2791, 0.2668, 0.8278], ["O", 0.1909, 0.481, 0.5271], ["O", 0.14, 0.1238, 0.455], ["O", 0.6405, 0.1946, 0.5581], ["O", 0.0021, 0.999, 0.5859], ["O", 0.7202, 0.0192, 0.621], ["Ca", 0.7115, 0.8892, 0.745], ["Ti", 0.3162, 0.2313, 0.6076], ["Ti", 0.896, 0.3653, 0.9221], ["O", 0.7612, 0.7923, 0.6085], ["O", 0.271, 0.4921, 0.9452], ["Ti", 0.0894, 0.6249, 0.5191], ["O", 0.3463, 0.9747, 0.829], ["O", 0.6092, 0.6334, 0.9778], ["O", 0.3671, 0.9819, 0.7309], ["O", 0.017, 0.5638, 0.5697]]}, "definitions": "The barrier for holes is the channel's valence edge less the insulator's, and that for electrons is the insulator's conduction edge less the channel's. By our own rule, the glass's valence edge passes over one filled level for every 20 anions, which in oxides usually puts it 0.2 to 0.7 eV under the highest, and with nitrogen can put it further. Its conduction edge passes over up to as many empty levels that are spread over fewer than ten atoms.", "run_times": ["r²SCAN and HSE06 on the channel's crystal in our DFT code (8 atoms): 120 s on 16 vCPUs (Intel Xeon).", "melt, quench and vibrations of the glass with PET-MAD, 6 runs (108 atoms): 1,785 to 2,761 s each on 4 vCPUs (AMD EPYC).", "r²SCAN relaxation of the glass in our DFT code, 6 runs (108 atoms): 298 to 961 s each on 16 vCPUs (Intel Xeon).", "levels of the glass in our DFT code, once with HSE06 and twice with dielectric-dependent PBE0, 6 runs (108 atoms): 415 to 753 s each on 16 vCPUs (Intel Xeon).", "melt and quench of the insulator on the channel with PET-MAD, 10 runs (223 atoms): 451 to 1,627 s each on 16 vCPUs (AMD EPYC, Intel Xeon).", "r²SCAN relaxation of the stack in our DFT code, 10 runs (223 atoms): 188 to 380 s each on 16 vCPUs (AMD EPYC, Intel Xeon)."]}